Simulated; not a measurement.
{"formula": "TiV3Ge2C2", "space_group": "P3m1", "property": "Bader charges", "method": {"name": "r²SCAN, with Bader's analysis of the density", "program": "our DFT code", "known_error": "In our tests on over 100 crystals, our DFT code's and VASP's mean charges of an element differed by 0.01 e in the median, and by about 0.3 e at most, in perchlorates, where our DFT code's match a calculation with all the electrons."}, "notes": ["Sites are numbered by element in the order of the structure's list, and are given only where an element's atoms differ by 0.05 e or more.", "A Bader charge is not an oxidation state: in a salt it's usually smaller, and in an alloy it also counts how the atoms share the space.", "Our own script averages the atoms' charges, and gives any maximum of the density on a bond between two like atoms of a non-metal or metalloid to those atoms.", "Electrons between the atoms, as in an electride, count as an atom's unless the density has a maximum there."], "caution": "The crystal's structure or ground state is in some doubt; see the notes after the results.", "structure": {"cell": {"a": 3.02, "c": 12.25}, "sites": [["Ti", "1a", 0, 0, 0], ["V", "1a", 0, 0, 0.3283], ["V", "1b", "1/3", "2/3", 0.5013], ["V", "1b", "1/3", "2/3", 0.8165], ["Ge", "1a", 0, 0, 0.6586], ["Ge", "1b", "1/3", "2/3", 0.1693], ["C", "1c", "2/3", "1/3", 0.4145], ["C", "1c", "2/3", "1/3", 0.904]], "relaxed_in": "r²SCAN", "starting_structure": "a calculated one from the Open Quantum Materials Database"}, "values": {"mean_charges_e": {"Ti": 1.5, "V": 1.29, "Ge": -0.85, "C": -1.83}, "charges_of_unlike_sites_e": {"Ge1": -0.8, "Ge2": -0.89, "C1": -1.78, "C2": -1.89}, "mean_basin_volumes_Å3": {"Ti": 9.1, "V": 9.0, "Ge": 19.0, "C": 11.3}}, "ground_state": {"method": "r²SCAN", "program": "our DFT code", "energy_above_hull_meV_per_atom": 5, "magnetic_order": "antiferromagnetic", "kind_of_order_is_decided_in_this_method": false}, "notes_on_the_results": {"notes": ["The remaining notes are on the crystal's structure and ground state.", "The magnetic order is undecided, since the lowest states are too close to rank with confidence. DFT often gives a metal weak moments that the real one lacks, so this one's may not be real."]}, "run_times": {"this_property": ["Our DFT code, r²SCAN single point with Bader charges (16 atoms, 512 k-points, spin-polarised): 48 s on 16 vCPUs (AMD EPYC)."]}}